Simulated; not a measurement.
{"formula": "Cs2LiGaP2", "space_group": "Ibam", "property": "refractive index and optical absorption", "method": {"name": "r²SCAN+rVV10 by independent particles, moved to HSE06's gap, without excitons, local fields, phonons or spin–orbit coupling", "program": "dft", "known_error": "In our tests on 54 crystals with direct gaps over 1.2 eV, it missed the refractive index measured below the gap by 3% on average, while Abbe numbers were about a quarter too high, and absorption near the edge was often only half the measured."}, "notes": ["Local fields would lower the index and the absorption most for light polarised perpendicular to its layers. In our tests on four layered semiconductors, that index less the one within the layers was 0.2 to 0.6 too high, so a large birefringence may be half the real one, and a small one many times too small or of the wrong sign.", "The onsets share the error of HSE06's gap. In our tests on 150 semiconductors to which it gave 1 to 4 eV, HSE06 missed the measured gap by 0.3 eV on average, and was up to about 1 eV too narrow in ionic ones.", "The remaining notes are on the crystal's structure and ground state.", "The gap in r²SCAN+rVV10 is typically 20 to 30% too narrow, by our tests."], "caution": "Some of these results are doubtful; see the notes after them.", "values": {"refractive_index_at_long_wavelengths": 2.58, "electronic_permittivity": 6.68, "refractive_index_at_589_nm": 2.89, "refractive_index_at_589_nm_by_polarisation": {"along a": 2.88, "along b": 2.74, "along c": 3.04}, "birefringence_at_long_wavelengths": 0.173, "birefringence_at_589_nm": 0.3, "abbe_number": null, "onset_of_direct_absorption_at_1_per_μm_eV": 2.35, "onset_above_band_gap_eV": 0.3, "onset_of_direct_absorption_at_10_per_μm_eV": 2.95, "direct_absorption_at_589_nm_per_μm": 0.042, "efficiency_of_an_ideal_solar_cell_0.5_μm_thick_by_direct_absorption_percent": 14.6}, "structure": {"cell": {"a": 6.286, "b": 16.334, "c": 6.238}, "sites": [["Cs", "8j", 0.2289, 0.1733, 0], ["Li", "4a", 0, 0, 0.25], ["Ga", "4b", 0.5, 0, 0.25], ["P", "8j", 0.2194, 0.4222, 0]], "relaxed_in": "r²SCAN+rVV10", "starting_structure": "a calculated one, made by putting other elements into a structure from the Materials Project or the Crystallography Open Database and relaxing it with the learned potential PET-OMat"}, "ground_state": {"method": "r²SCAN+rVV10", "program": "dft", "energy_above_hull_meV_per_atom": 0, "magnetic_order": "none"}, "notes_on_the_results": {"notes": ["Every transition is moved up by 0.46 eV, which makes the least direct gap 2.08 eV, as in HSE06. The band gap in HSE06 is 2.05 eV, and without phonons nothing is absorbed between the two.", "The transition across r²SCAN+rVV10's least direct gap, at Γ, is forbidden or nearly so: its Kane energy 2|p|²/m is under 0.01 eV. The first transition at that point whose mean Kane energy is 1 eV or more lies 0.74 eV higher.", "Some polarisation reaches 1 per μm at 2.21 eV, and at 2.65 eV all of them do, a spread of 0.43 eV. By axis, it is first reached at 2.35 eV along a, 2.65 eV along b and 2.21 eV along c.", "Up to 9 eV, the mean ε₂, smoothed by 0.1 eV, has a peak of 12 at 5.1 eV.", "Light of 589 nm lies above the direct gap, so the index there is the real part of a complex one, which we haven't tested and which can change fast with the wavelength. The mean index rises by 0.3164 from 656 to 486 nm, for an Abbe number of 6.0, which doesn't count, since the crystal absorbs at or near those wavelengths.", "Sunlight (AM1.5G) offers 13.5 mA/cm² above the band gap of 2.05 eV, of which a film 500 nm thick on a mirror, with no reflection at its front, absorbs 9.1. With only the radiative loss of a perfect absorber with that gap, a film's efficiency would be 14.6%."]}, "run_times": {"this_property": ["HSE06 single point with band energies (12 atoms, 32 k-points, bands at 6 k-points): 31 s on 16 vCPUs (Intel Xeon).", "r²SCAN+rVV10 single point with independent-particle optics (12 atoms, 64 k-points, 102 bands, k·p interpolation between the k-points): 61 s on 4 vCPUs (AMD EPYC).", "r²SCAN+rVV10 single point with independent-particle optics (12 atoms, 64 k-points, 1 k-point for the optics, 22 empty bands): 32 s on 4 vCPUs (AMD EPYC).", "Together these used 14 vCPU-minutes."]}}